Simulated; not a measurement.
{"formula": "Mn2Hf3S8", "space_group": "C2/m", "property": "electric field gradients and quadrupole couplings", "method": {"name": "r²SCAN", "program": "dft", "known_error": "In our tests on 74 crystals, none a known magnet or with a U, 83 quadrupole couplings lay typically 10% from the measured ones, but small ones can be far off, and in four salts with nearly degenerate d orbitals Fe's Mössbauer splittings were mostly 1.6 to 3 times too large."}, "notes": ["The gradients are for atoms at rest. Vzz is the tensor's principal value of largest size. A coupling is the size of eQVzz/h, for the isotope's tabulated quadrupole moment Q (Stone, IAEA, INDC(NDS)-0833, 2021). A site's number counts its element's sites in the structure's order.", "Spin–orbit coupling is left out, which can move the gradients at and beside Hf. In our tests it moved some heavy elements' by next to nothing, and Bi's in Bi₂Se₃ by over half.", "The gradients are those of the magnetic state, whose order, uneven filling of the orbitals or slight distortion can give a site a gradient or an asymmetry that the structure's symmetry forbids. Where it makes a site's atoms differ, the largest is given. An NQR line leaves out the hyperfine field of that order, which would split it.", "The remaining notes are on the crystal's structure and ground state.", "r²SCAN can choose the wrong magnetic order, or give one to a crystal that really has none."], "caution": "The crystal's structure or ground state is in some doubt; see the notes after the results.", "structure": {"cell": {"a": 12.002, "b": 7.289, "c": 6.407, "beta": 95.86}, "sites": [["Mn", "4i", 0.2822, 0, 0.9371], ["Hf", "2a", 0, 0, 0], ["Hf", "4h", 0, 0.254, 0.5], ["S", "4i", 0.1173, 0, 0.3493], ["S", "4i", 0.3813, 0, 0.6271], ["S", "8j", 0.1262, 0.2385, 0.851]], "relaxed_in": "r²SCAN", "starting_structure": "a calculated one from the Alexandria database"}, "values": {"sites": {"Mn": {"Vzz_1e21_V_per_m2": 2.28, "asymmetry": 0.03, "Vzz_axis": "towards a neighbouring S", "isotope": "55Mn", "quadrupole_coupling_size_MHz": 18.2, "highest_NQR_line_MHz": 5.45}, "Hf1": {"Vzz_1e21_V_per_m2": -5.54, "asymmetry": 0.6, "isotope": "177Hf", "quadrupole_coupling_size_MHz": 451, "highest_NQR_line_MHz": 93.1}, "Hf2": {"Vzz_1e21_V_per_m2": 8.19, "asymmetry": 0.24, "isotope": "177Hf", "quadrupole_coupling_size_MHz": 667, "highest_NQR_line_MHz": 142}, "S1": {"Vzz_1e21_V_per_m2": -1.39, "asymmetry": 0.65, "isotope": "33S", "quadrupole_coupling_size_MHz": 2.33, "highest_NQR_line_MHz": 1.24}, "S2": {"Vzz_1e21_V_per_m2": 2.66, "asymmetry": 0.62, "isotope": "33S", "quadrupole_coupling_size_MHz": 4.47, "highest_NQR_line_MHz": 2.37}, "S3": {"Vzz_1e21_V_per_m2": -2.59, "asymmetry": 0.56, "isotope": "33S", "quadrupole_coupling_size_MHz": 4.35, "highest_NQR_line_MHz": 2.29}}}, "ground_state": {"method": "r²SCAN", "program": "dft", "energy_above_hull_meV_per_atom": 40, "magnetic_order": "antiferromagnetic"}, "notes_on_the_results": {"notes": ["By Löwdin's projections, Mn's d orbitals hold 5.32 electrons, and dxy + dx²−y² − (dxz + dyz)/2 − dz² is +0.03, with z along the axis of Vzz. These counts move charge from anions to cations, so they compare only between sites with like neighbours, and to about 0.03 electron. A positive imbalance makes Vzz more positive, but uneven p orbitals, which aren't counted, often outweigh it.", "The remaining notes are on the crystal's structure and ground state.", "Without a U, the gap in r²SCAN of a compound with moments on an open d shell can be several times too narrow."]}, "run_times": {"this_property": ["r²SCAN single point with electric field gradients (26 atoms, 72 k-points, spin-polarised): 44 s on 16 vCPUs (AMD EPYC).", "r²SCAN single point (26 atoms, 72 k-points, spin-polarised): 46 s on 16 vCPUs (AMD EPYC).", "Together these used 24 vCPU-minutes."]}}